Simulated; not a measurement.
{"formula": "Sr2ZnBi2", "space_group": "Ibam", "property": "surface energy and work function", "of": {"face": "(0 1 1)", "termination": "Bi, with Sr at 0.10 Å beneath it as cut"}, "method": {"name": "r²SCAN+rVV10 on a slab", "program": "dft", "known_error": "In our r²SCAN tests, work functions were 0.2 eV too low on average and up to 0.7 (37 faces of 16 crystals), and five elements' mean surface energies within 21% of measurement; compounds' are untested."}, "notes": ["The surface stress is rough: in our test on one face of a metal, it went from 0.8 to 1.9 N/m with the mesh and the thickness.", "The cut breaks 11.1 Sr–Bi (3.48 to 3.52 Å), 3.7 Sr–Zn (3.26 Å) and 3.7 Zn–Bi (2.82 Å) bonds per nm², for the two new faces together.", "The slab is bare and stoichiometric. A learned potential (PET-OMat) chose its cut and starting positions, from which r²SCAN+rVV10 relaxed it. A reconstruction may have been missed, and no other thickness was tried.", "The values leave out spin–orbit coupling."], "caution": "Some of these results are doubtful; see the notes after them.", "structure": {"cell": {"a": 7, "b": 13.772, "c": 6.87}, "sites": [["Sr", "8j", 0.2066, 0.3654, 0], ["Zn", "4a", 0, 0, 0.25], ["Bi", "8j", 0.2179, 0.1184, 0]], "relaxed_in": "r²SCAN+rVV10", "starting_structure": "a guess, made by putting other elements into another crystal's structure, and relaxing or resizing it with learned potentials", "slab": {"atoms": 30, "thickness_A": 18.4, "surface_cell": {"a": 7.0, "b": 8.45, "gamma": 114.5}}}, "values": {"surface_energy_J_per_m2": 0.67, "work_function_eV": null, "tensile_surface_stress_averaged_over_directions_N_per_m": 0.6, "outer_atoms_move_out_from_slab_middle_A": {"Bi": 0.16}}, "ground_state": {"method": "r²SCAN+rVV10", "program": "dft", "energy_above_hull_meV_per_atom": 0, "magnetic_order": "none"}, "notes_on_the_results": {"notes": ["The crystal has next to no gap, but the slab has one of 0.28 eV, and its Fermi level is taken at the middle of that. So its levels are unreliable, and aren't given as values.", "The remaining notes are on the crystal's structure and ground state.", "The ground state's bands, in r²SCAN+rVV10, touch or overlap only slightly, and that functional can close a real gap.", "Spin–orbit coupling takes the ground state's density of states at the Fermi level from 0.03 to 0.10 per eV per atom."]}, "run_times": {"this_property": ["The learned potential PET-OMat, first guess at the structure, which DFT may not use (10 atoms): 12 s on 4 vCPUs (Intel Xeon).", "The learned potential PET-OMat, screening and relaxations of candidate slabs, 3 runs (at most 112 atoms): from 31 s (1 face) to 2.9 min (14 faces) on 16 vCPUs (AMD EPYC), summing to 4.1 min.", "r²SCAN+rVV10 relaxation in a fixed cell, 3 runs (cell with vacuum, 4 steps): from 48 s (20 atoms, 36 k-points) to 64 s (30 atoms, 30 k-points) on 16 vCPUs (Intel Xeon), summing to 2.8 min.", "r²SCAN+rVV10 single point, 6 runs: from 41 s (20 atoms, 64 k-points, cell with vacuum) to 97 s (30 atoms, 56 k-points, cell with vacuum) on 16 vCPUs (Intel Xeon), summing to 5.7 min.", "r²SCAN+rVV10 single point with band energies, 3 runs (cell with vacuum): from 41 s (20 atoms, 64 k-points, bands at 13 k-points) to 1.9 min (30 atoms, 56 k-points, bands at 20 k-points) on 16 vCPUs (Intel Xeon), summing to 3.5 min.", "Together these used 4.3 vCPU-hours.", "These runs were for 3 cuts of its faces together."]}}